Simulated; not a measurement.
{"formula": "Ni3Sb2Se2", "space_group": "C2/m", "property": "electric field gradients and quadrupole couplings", "method": {"name": "r²SCAN", "program": "our DFT code", "known_error": "In our tests on 74 crystals, 83 quadrupole couplings of various elements lay typically 10% from the measured ones, and within 25% four times in five, though small ones can be far off."}, "notes": ["The gradients are for atoms at rest. Vzz is the tensor's principal value of largest size. A coupling is the size of eQVzz/h, for the isotope's tabulated quadrupole moment Q (Stone, IAEA, INDC(NDS)-0833, 2021). A site's number counts its element's sites in the structure's order.", "Spin–orbit coupling is left out, which can move the gradients at and beside Sb. In our tests it moved some heavy elements' by next to nothing, and Bi's in Bi₂Se₃ by over half."], "caution": "Some of these results are doubtful; see the notes after them.", "structure": {"cell": {"a": 10.991, "b": 8.019, "c": 7.91, "beta": 132.59}, "sites": [["Ni", "4e", 0.25, 0.25, 0], ["Ni", "4g", 0, 0.2072, 0], ["Ni", "4i", 0.4739, 0, 0.6893], ["Sb", "4i", 0.2506, 0, 0.2353], ["Sb", "4i", 0.309, 0, 0.8326], ["Se", "8j", 0.0268, 0.2125, 0.3146]], "relaxed_in": "r²SCAN", "starting_structure": "a guess, made by putting other elements into another crystal's structure, and relaxing or resizing it with learned potentials"}, "values": {"sites": {"Ni1": {"Vzz_1e21_V_per_m2": -0.98, "asymmetry": 0.96, "isotope": "61Ni", "quadrupole_coupling_size_MHz": 3.85, "highest_NQR_line_MHz": 2.2}, "Ni2": {"Vzz_1e21_V_per_m2": -1.43, "asymmetry": 0.71, "isotope": "61Ni", "quadrupole_coupling_size_MHz": 5.62, "highest_NQR_line_MHz": 3.04}, "Ni3": {"Vzz_1e21_V_per_m2": 1.84, "asymmetry": 0.69, "isotope": "61Ni", "quadrupole_coupling_size_MHz": 7.22, "highest_NQR_line_MHz": 3.88}, "Sb1": {"Vzz_1e21_V_per_m2": -11.3, "asymmetry": 0.22, "Vzz_axis": "at 43° to its shortest bond (to Ni)", "isotope": "121Sb", "quadrupole_coupling_size_MHz": 148, "highest_NQR_line_MHz": 44.0}, "Sb2": {"Vzz_1e21_V_per_m2": 9.61, "asymmetry": 0.39, "Vzz_axis": "at 59° to its shortest bond (to Ni)", "isotope": "121Sb", "quadrupole_coupling_size_MHz": 126, "highest_NQR_line_MHz": 36.8}, "Se": {"Vzz_1e21_V_per_m2": 1.88, "asymmetry": 0.29}}}, "ground_state": {"method": "r²SCAN", "program": "our DFT code", "energy_above_hull_meV_per_atom": 53, "magnetic_order": "none"}, "notes_on_the_results": {"notes": ["By Löwdin's projections, Sb1's p orbital along the axis of Vzz holds 1.16 electrons, and the two across it 1.06 each on average; Sb2's p orbital along the axis of Vzz holds 0.99 electrons, and the two across it 1.12 each on average. These counts move charge from anions to cations, so they compare only between sites with like neighbours, and to about 0.03 electron. In our tests an imbalance of under 0.2 electron followed the gradient poorly.", "The gradient at Ni1, Ni2 and Ni3 is less sure than the known error says. In our repeats of gradients over 0.3 × 10²¹ V/m² that passed our other checks, our DFT code's and VASP's sizes differed by over a quarter at 17 of 48 sites of Ni and 12 of 44 of Ir, against 4% of all others.", "At Ni1, Ni2, Ni3 and Se, a coarser mesh of k-points may change the gradient by up to a quarter, or by 0.04 × 10²¹ V/m² where it is small.", "Where the asymmetry is near 1, Vzz's sign and axis say little.", "The remaining notes are on the crystal's structure and ground state.", "Another structure of this formula, one from Alexandria in space group C2/m too but with its atoms arranged differently, lies 7 meV per atom below the crystal."]}, "run_times": {"this_property": ["Our DFT code, r²SCAN single point with electric field gradients, 2 runs (14 atoms): 31 s (360 k-points) and 54 s (720 k-points) on 16 vCPUs (Intel Xeon).", "Our DFT code, r²SCAN single point (14 atoms, 360 k-points): 62 s on 16 vCPUs (Intel Xeon).", "Together these used 39 vCPU-minutes."]}}